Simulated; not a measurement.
{"formula": "Ni2PtAl", "space_group": "P4/mmm", "property": "magnetic moments under pressure", "method": {"name": "r²SCAN, from cells of slightly less and more volume with the shape and atoms relaxed, at 0 K", "program": "dft", "known_error": "In our tests of r²SCAN on three strongly magnetic metals, the net moment's fall with pressure was within 12% of the measured one in two of them, but three times too small in YFe₂, and in 29 crystals whose d ln m/d ln V was 1 or more, another meta-GGA found no magnetic order in half, and typically differed by a factor of two in the rest."}, "notes": ["The values leave out spin–orbit coupling.", "The remaining notes are on the crystal's structure and ground state.", "r²SCAN can give a metal moments that are too large, or that the real one lacks, and can choose the wrong order."], "structure": {"cell": {"a": 3.629, "c": 3.74}, "sites": [["Ni", "2e", 0, 0.5, 0.5], ["Pt", "1a", 0, 0, 0], ["Al", "1c", 0.5, 0.5, 0]], "relaxed_in": "r²SCAN", "starting_structure": "a calculated one from the Alexandria database"}, "values": {"log_moment_slope_with_log_volume": 1.06, "hydrostatic_bulk_modulus_GPa": 214}, "ground_state": {"method": "r²SCAN", "program": "dft", "energy_above_hull_meV_per_atom": 0, "magnetic_order": "ferromagnetic"}, "notes_on_the_results": {"notes": ["With 2% less and more volume (steps of 0.02 in ln V), and the shape and atoms relaxed, in the same magnetic order, the pressure changes by +4.49 and −4.08 GPa, which is a bulk modulus of 214 GPa. Each 1% of volume changes a by 0.32% and c by 0.35%.", "The integral of the spin density's size, which is 0.33 μB per atom, changes by −2.10% when squeezed and by +2.14% when stretched, so d ln m/d ln V is 1.06. The net moment changes by −0.011 and +0.011 μB per formula unit."]}, "run_times": {"this_property": ["r²SCAN relaxation in a fixed cell, 7 runs (4 atoms, 4,056 k-points, spin-polarised, 1 step): 6 to 14 s each on 16 vCPUs, summing to 66 s."]}}